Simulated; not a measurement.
{"formula": "AlVO3", "space_group": "P-1", "property": "effective masses", "method": {"name": "r²SCAN+U without spin–orbit coupling or phonons, as the bare bands' conductivity masses, averaged over each edge's carriers at 300 K", "program": "The DFT code and BoltzTraP2 26.3.1"}, "notes": ["A carrier's mass is the harmonic mean over directions.", "The distance to the next band is the least at one k-point, among the states within 0.1 eV of the edge.", "The moments are held in their order, which a real crystal may have lost at 300 K. Another order, even of nearly the same energy, can halve or double a heavy mass.", "Values are capped at 50 mₑ. A heavier mass is only rough, and the interpolation's noise can make it far too light.", "These masses can depend strongly on the U, and with the same U two codes differed by a quarter in one of our tests. Real carriers in such a crystal may hop as small polarons, which are left out.", "The remaining notes are on the crystal's structure and ground state.", "The crystal's structure is within 0.1 Å of space group R-3.", "In our tests on oxides, the gap in r²SCAN with a U missed measured ones by 0.5 eV on average, and was about as often too wide as too narrow.", "r²SCAN+U can choose the wrong magnetic order, or give one to a crystal that really has none.", "With a U, an order of the d orbitals can distort a crystal far more than it really does."], "caution": "Some of these results are doubtful; see the notes after them.", "values": {"electron_mass_mₑ": 8.7, "electron_masses_by_direction_mₑ": {"at 39° from the normal to the ab plane": 3.5, "at 40° from c": 23, "at 31° from the normal to the ac plane": "over 50"}, "electron_density_of_states_mass_mₑ": 13, "effective_density_of_conduction_states_at_300_K_per_cm3": 1.1e+21, "distance_to_the_next_conduction_band_of_its_spin_eV": 0.37, "hole_mass_mₑ": 8.4, "hole_masses_by_direction_mₑ": {"at 38° from the normal to the ac plane": 3.9, "at 26° from the normal to the bc plane": 11, "at 41° from a": "over 50"}, "hole_density_of_states_mass_mₑ": 12, "effective_density_of_valence_states_at_300_K_per_cm3": 1.1e+21, "distance_to_the_next_valence_band_of_its_spin_eV": 0.02}, "structure": {"cell": {"a": 4.886, "b": 4.89, "c": 5.285, "alpha": 90.08, "beta": 116.94, "gamma": 119.83}, "sites": [["Al", "2i", 0.1996, 0.3505, 0.05], ["V", "2i", 0.2042, 0.8486, 0.5552], ["O", "2i", 0.0057, 0.058, 0.2398], ["O", "2i", 0.2865, 0.7311, 0.236], ["O", "2i", 0.3254, 0.5559, 0.763]], "relaxed_in": "r²SCAN+U (U = 1 eV on V)", "starting_structure": "a calculated one from the Materials Project"}, "ground_state": {"method": "r²SCAN+U", "program": "dft", "energy_above_hull_meV_per_atom": 22, "magnetic_order": "antiferromagnetic", "kind_of_order_is_decided_in_this_method": false}, "notes_on_the_results": {"notes": ["Electrons: 3.45 mₑ at 39° from the normal to the ab plane, 23.2 at 40° from c and 80 at 31° from the normal to the ac plane, with a harmonic mean of 8.68. Their density-of-states mass, with all bands and valleys, is 12.6 mₑ. At the edge's own wavevector, the next band of its spin lies 0.52 eV higher. Among the states within 0.1 eV of the edge, that vertical distance falls to about 0.37 eV.", "Holes: 3.93 mₑ at 38° from the normal to the ac plane, 11.0 at 26° from the normal to the bc plane and 86 at 41° from a, with a harmonic mean of 8.42. Their density-of-states mass, with all bands and valleys, is 12.1 mₑ. At the edge's own wavevector, the next band of its spin lies 0.15 eV lower. Among the states within 0.1 eV of the edge, that vertical distance falls to about 0.02 eV.", "The gap of these bands, 1.38 eV, is well under HSE06's, 2.89, but HSE06 can overstate the gaps of such compounds, so either may be the nearer.", "The magnetic cell is twice as large as the crystal's primitive cell. That folds the bands, so the next band can be the same one, brought from another wavevector.", "The remaining notes are on the crystal's structure and ground state.", "The crystal's relaxation began in space group R-3 with 10 atoms in the primitive cell, and didn't keep that symmetry.", "Learned potentials relaxed some other structures of this formula and put them higher, and DFT didn't calculate them, so one may still be lower.", "The magnetic order is undecided, since the states that were compared may fill their orbitals differently."], "on_the_method": {"known_error": "We have no test on magnets or on bands as narrow as its electrons' and holes', whose masses depend strongly on the functional and the U, and whose real carriers often hop as small polarons."}}, "run_times": {"this_property": ["r²SCAN+U single point with band energies, 5 runs (20 atoms, 200 k-points, spin-polarised): from 10 s (bands at 14 k-points) to 45 s (bands at 304 k-points) on 16 vCPUs, summing to 2.5 min.", "BoltzTraP2, band interpolation and Boltzmann transport (20 atoms, 12 bands, 419 irreducible k-points): 12 s on 4 vCPUs (AMD EPYC).", "Together these used 41 vCPU-minutes."]}}